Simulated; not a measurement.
{"formula": "NaFeInF6", "space_group": "P4_2nm", "property": "altermagnetism and spin splitting", "method": {"name": "r²SCAN+U (U = 2.5 eV on Fe)", "program": "dft", "known_error": "Its classing of a given order agreed with a second analysis for all 137 antiferromagnets in our tests, so it is as sure as the calculated order and structure."}, "notes": ["These values belong to the calculated collinear order, which may well not be the real one, and another order would have others.", "In the calculated order, spins are opposed in half of the Fe–Fe pairs at 4.91 Å and in half at 6.09 Å. The real crystal's pattern can be another.", "The remaining notes are on the crystal's structure and ground state.", "In our tests on five chlorides and bromides, the gap in r²SCAN with a U was up to 1.5 eV too narrow. We have tested no fluoride, whose gap may be several eV too narrow.", "r²SCAN+U can choose the wrong magnetic order, or give one to a crystal that really has none."], "caution": "The crystal's structure or ground state is in some doubt; see the notes after the results.", "structure": {"cell": {"a": 4.914, "c": 9.995}, "sites": [["Na", "2a", 0, 0, 0], ["Fe", "2a", 0, 0, 0.3334], ["In", "2a", 0, 0, 0.6665], ["F", "4c", 0.1845, 0.1845, 0.5012], ["F", "4c", 0.2027, 0.2027, 0.1758], ["F", "4c", 0.2075, 0.2075, 0.8201]], "relaxed_in": "r²SCAN+U (U = 2.5 eV on Fe)", "starting_structure": "a guess, made by putting other elements into another crystal's structure, and relaxing or resizing it with learned potentials"}, "values": {"is_altermagnet": false, "largest_spin_moment_within_a_sphere_μB": 3.49, "best_other_order_less_best_altermagnet_meV_per_magnetic_atom": -0.7}, "ground_state": {"method": "r²SCAN+U", "program": "dft", "energy_above_hull_meV_per_atom": 1, "magnetic_order": "antiferromagnetic", "kind_of_order_is_decided_in_this_method": false}, "notes_on_the_results": {"notes": ["It isn't an altermagnet, since a translation takes one spin's atoms to the other's, which makes the two spins' bands the same at every k-point. Of the orders that were searched, the best altermagnet lies 0.7 meV per Fe higher. That compares the best order of each sort on the structure and k-points of the search's rougher runs, and so leaves out what each gains by relaxing.", "The remaining notes are on the crystal's structure and ground state.", "The magnetic order is undecided, since the lowest states are too close to rank with confidence.", "The gap depends on the order: in r²SCAN+U and on the same k-points, another state, with a net moment of 4.0 μB per formula unit, has a gap that is 0.12 eV narrower."]}}